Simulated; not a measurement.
{"formula": "KZnCrF6", "space_group": "P-31c", "property": "magnetic ground state among collinear orders", "method": {"name": "r²SCAN+U (U = 1 eV on Cr)", "program": "dft", "known_error": "On oxides and halides with a U in our tests, it told rightly whether a magnet has a net moment or is an antiferromagnet in 158 of 184, missed measured ordered moments by 0.3 μB on average, and gave an order to 10 of 11 that really have none. Its competing phases and elements may have used any of our builds. Put on one zero, their energies agreed within 0.13 meV per atom in nine of ten, but about one magnetic run in fifty ended in another state."}, "notes": ["The moments are spins alone, and a site's is that within a sphere whose radius is about 0.4 of its atom's shortest bond.", "In our tests on five chlorides and bromides, the gap in r²SCAN with a U was up to 1.5 eV too narrow. We have tested no fluoride, whose gap may be several eV too narrow."], "caution": "Some of these results are doubtful; see the notes after them.", "structure": {"cell": {"a": 5.266, "c": 11.407}, "sites": [["K", "2b", 0, 0, 0], ["Zn", "2c", "1/3", "2/3", 0.25], ["Cr", "2d", "2/3", "1/3", 0.25], ["F", "12i", 0.0168, 0.3802, 0.6563]], "relaxed_in": "r²SCAN+U (U = 1 eV on Cr)", "starting_structure": "a calculated one from the Alexandria database"}, "values": {"magnetic_order": "ferromagnetic", "kind_of_order_is_decided_in_this_method": false, "net_moment_μB_per_formula_unit": 3.0, "magnetisation_T": 0.26, "site_moments_μB": {"Cr": 2.42}, "list_of_orders": [{"order": "spins opposed in 2/3 of the Cr–Cr pairs at 5.27 Å and 1/3 at 6.46 Å", "energy_meV_per_magnetic_atom": -0.1}, {"order": "spins opposed in 2/3 of the Cr–Cr pairs at 5.27 Å and 2/3 at 6.46 Å", "energy_meV_per_magnetic_atom": -0.1}, {"order": "spins opposed in 2/3 of the Cr–Cr pairs at 5.27 Å and half at 6.46 Å", "energy_meV_per_magnetic_atom": -0.1}, {"order": "parallel spins", "energy_meV_per_magnetic_atom": 0}]}, "ground_state": {"method": "r²SCAN+U", "program": "dft", "energy_above_hull_meV_per_atom": 3}, "notes_on_the_results": {"notes": ["By their coarse meshes of k-points, the list's energies can be several meV off.", "The lowest orders that were compared lie within 1 meV per magnetic atom of each other, so in this method the crystal would order only below about 10 K, if at all, unless other pairs of spins couple more strongly.", "The magnetic order is undecided, since the lowest states are too close to rank with confidence. One of them has opposed spins and no net moment, and the values are for another.", "This is the lowest state found from seven collinear starts. The list's distances and energies, per Cr, are from rougher runs with fewer k-points, on the structure relaxed from parallel spins. The differences below zero are too small for those runs to tell, and the lowest had no final run. In the rougher runs, an opposed order at −0.1 meV per Cr has a gap in r²SCAN+U that is 0.08 eV wider than parallel spins'. The list leaves out further states, from 0.0 up."]}}